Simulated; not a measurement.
{"formula": "RbBiHgTe3", "space_group": "Cmcm", "property": "relaxed structure and formation energy", "method": {"name": "r²SCAN+rVV10", "program": "dft", "known_error": "On compounds with a large volume per atom in our tests, it missed measured formation enthalpies by 0.06 eV per atom and volumes by 1.7% on average. Its competing phases and elements may have used any of our builds. Put on one zero, their energies agreed within 0.13 meV per atom in nine of ten, but about one magnetic run in fifty ended in another state."}, "notes": ["A learned potential took the relaxation's first steps, and DFT finished it. No distortion of lower symmetry was looked for, except any that an order of spins or orbitals brings, so the crystal may be unstable against one.", "The values with spin–orbit coupling rest on a further run, with no atom moved. All the others leave it out. In our tests on four compounds of Pb, formation energies lay 0.12 eV per atom below measured enthalpies on average without the coupling, and 0.03 below with it.", "The hull is built from a list of measured and predicted phases of these elements, in the same method. Most of those were relaxed by a learned potential and then loosely by DFT, which in a few left the potential's cell as it was.", "Without spin–orbit coupling, which lowers free atoms of Tl, Pb, Bi and Po, the cohesive energy is too high.", "A label such as Te1 counts that element's sites, in the structure's order.", "Our list of phases has no other structure of this formula, so none was compared.", "Its two gaps alone don't show whether spin–orbit coupling has inverted the bands.", "Without spin–orbit coupling, the gap in r²SCAN+rVV10 of a compound of Pb, Bi or Po can be far wider than the real one, as it is in PbTe and Bi₂Te₃.", "With spin–orbit coupling a gap in r²SCAN+rVV10 is usually too narrow, unless the bands are inverted, so it needn't be nearer the real one than the gap without."], "values": {"formation_energy_eV_per_atom": -0.55, "energy_above_hull_meV_per_atom": 0, "cohesive_energy_eV_per_atom": 2.49, "band_gap_eV": 0.71, "gap_is_direct": false, "least_direct_gap_eV": 0.86, "density_g_per_cm3": 6.88, "volume_Å3_per_atom": 35.34, "magnetic_order": "none", "formation_energy_with_spin_orbit_eV_per_atom": -0.514, "band_gap_with_spin_orbit_eV": 0.25, "least_direct_gap_with_spin_orbit_eV": 0.35, "dimensions_of_bonding": 3, "is_polar": false, "nearest_neighbours_Å": {"Hg–Te": 2.81, "Bi–Te": 3.15, "Rb–Te": 3.68}, "neighbours": {"Rb": "8 Te (2 at 3.68, 4 at 3.79 and 2 at 3.91 Å) and 2 Hg at 3.88 Å", "Bi": "6 Te (2 at 3.15 and 4 at 3.16 Å) [BiTe₆ octahedron, angles 85 to 95°]", "Hg": "4 Te (2 at 2.81 and 2 at 2.93 Å) [HgTe₄ tetrahedron, angles 102 to 122°]", "Te1": "2 Hg at 2.93 Å, 2 Bi at 3.15 Å and 2 Rb at 3.68 Å", "Te2": "1 Hg at 2.81 Å, 2 Bi at 3.16 Å and 3 Rb (2 at 3.79 and 1 at 3.91 Å)"}, "shortest_distances_of_other_pairs_Å": {"Bi–Hg": 3.82}, "lowest_mixture_of_other_formulas": [{"formula": "RbBiTe2", "space_group": "R-3m", "share_of_atoms": 0.667, "formation_energy_eV_per_atom": -0.727, "structure_is_by_analogy": true}, {"formula": "HgTe", "space_group": "F-43m", "share_of_atoms": 0.333, "formation_energy_eV_per_atom": -0.161, "structure_is_from": "the Materials Project"}], "energy_above_that_mixture_meV_per_atom": -12}, "structure": {"cell": {"a": 4.564, "b": 15.693, "c": 11.84}, "sites": [["Rb", "4c", 0, 0.2486, 0.25], ["Bi", "4a", 0, 0, 0], ["Hg", "4c", 0, 0.5489, 0.25], ["Te", "4c", 0, 0.9322, 0.25], ["Te", "8f", 0, 0.3641, 0.5423]], "relaxed_in": "r²SCAN+rVV10", "before_relaxation": {"source": "a calculated one, made by putting other elements into a structure from the Materials Project or the Crystallography Open Database and relaxing it with the learned potential PET-OMat", "space_group": "Cmc2_1", "cell": {"a": 4.644, "b": 16.278, "c": 12.102}, "sites": [["Rb", "4a", 0, 0.2487, 0], ["Bi", "4a", 0, 0.0043, 0.2606], ["Hg", "4a", 0, 0.4536, 0.5071], ["Te", "4a", 0, 0.0665, 0.5027], ["Te", "4a", 0, 0.3671, 0.7105], ["Te", "4a", 0, 0.3722, 0.2985]]}}, "notes_on_the_results": {"notes": ["The crystal's relaxation began in space group Cmc2_1 with 12 atoms in the primitive cell, and ended within 0.03 Å of the higher symmetry of space group Cmcm.", "Through its 6 Te, Bi shares edges with 2 Bi and 4 Hg, and corners with 2 Bi (Bi–Te–Bi 140°). Through its 4 Te, Hg shares edges with 4 Bi, and corners with 2 Hg (Hg–Te–Hg 102°). That count leaves out Rb.", "The formation energy is relative to bcc Rb, rhombohedral Bi, solid Hg and trigonal Te.", "The relaxed crystal is itself among the listed phases, one from OQMD.", "No moments survive from a start with parallel spins.", "The band gap is indirect, from a point near k = (0.24, 0, 0) to Γ. The least direct gap lies at Γ. Here k is in the reciprocal axes of the conventional cell."]}, "run_times": {"relaxation_and_ground_state": ["The learned potential PET-MAD, first guess at the structure, which DFT may not use (12 atoms): 11 s on 4 vCPUs (Intel Xeon).", "r²SCAN+rVV10 single point (12 atoms, 24 k-points, spin-polarised): 7 s on 16 vCPUs (AMD EPYC).", "r²SCAN+rVV10 single point, 2 runs (12 atoms): 36 s (48 k-points) and 44 s (96 k-points) on 4 vCPUs (Intel Xeon).", "r²SCAN+rVV10 relaxation (12 atoms, 40 k-points, 10 steps): 17 s on 16 vCPUs (AMD EPYC 9R45).", "r²SCAN+rVV10 relaxation (12 atoms, 96 k-points, 2 steps): 72 s on 4 vCPUs (Intel Xeon Platinum 8488C).", "r²SCAN+rVV10 single point with band energies, 3 runs (12 atoms, 81 k-points): from 49 s (bands at 15 k-points) to 86 s (bands at 83 k-points) on 4 vCPUs (Intel Xeon), summing to 3.5 min.", "r²SCAN+rVV10+SOC single point with band energies (12 atoms, 48 k-points, bands at 10 k-points): 4 s on one H100 GPU.", "r²SCAN+rVV10+SOC single point with band energies (12 atoms, 48 k-points, with a search for the band edges over many further k-points): 33 s on 16 vCPUs (AMD EPYC).", "Together these used 40 vCPU-minutes and 4 s of an H100."]}}